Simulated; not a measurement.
{"reaction": "W(C6H6)2 → W(C6H6) + C6H6", "what": "Loss of C6H6 from bis(benzene)tungsten as a neutral molecule, in the gas", "ligands": {"C6H6": "benzene"}, "about": "Each species is calculated as one uncharged molecule in vacuum, in its lowest form found, whatever its form in a real solid, liquid or vapour. Molecules are chosen to fill series, and some have never been made.", "series": ["Loss of C6H6 from M(C6H6)2 as a neutral molecule, in the gas"], "method": {"program": "The DFT code, in Gaussian basis sets, with all electrons and scalar relativity (X2C).", "structures": "Shapes, conformers and spins were searched with the learned potential OrbMol-v2. The lowest few of each spin were then relaxed in PBE0-D3(BJ), which also gave the harmonic vibrations. That used x2c-TZVPPall on C and H, and the energies' basis on other atoms.", "energies": "Single points on those structures, each with a search for lower electronic states, in x2c-TZVPPall (quadruple zeta from K on) with added diffuse functions, and with no counterpoise correction. Open shells are unrestricted, and so is a singlet where that lowers it. Each species has the spin that is lowest in ωB97M-V, which is the main method. ωB97M(2) is a double hybrid. Its second-order term can fail badly for a partly filled d shell, above all in the first row.", "CCSD(T)": "On restricted Hartree–Fock orbitals, in x2c-TZVPPall, plus MP2's change on going to x2c-QZVPPall with added diffuse functions. Hf to Hg instead have cc-pwCVTZ-PP and cc-pwCVQZ-PP, with core potentials. The valence is correlated, with any shells just under it, and the rest is frozen. It isn't extrapolated to a complete basis.", "thermal_terms": "An ideal gas at 1 bar, of rigid rotors with PBE0-D3(BJ)'s unscaled harmonic vibrations. The entropy of modes under about 100 cm⁻¹ is damped by Grimme's formula. Only one conformer counts, so entropies and free energies of floppy molecules are rough. All the methods share these terms, and the spin–orbit shift.", "charges_and_bond_orders": "Intrinsic charges and spin populations come from the DFT code's own form of intrinsic atomic orbitals, and bond orders are Wiberg–Mayer indices in similar orbitals.", "spin_orbit_coupling": "Its shift is that of self-consistent two-component PBE0, in a triple-zeta basis with spin–orbit core potentials on heavy atoms. A light degenerate radical has its first-order lowering instead, and a free F, Cl or Br atom has its hydride's shift plus that lowering (an atom's from the DFT code's built-in PBE atom)."}, "check_against_measurements": "This reaction counts as unchecked, as the check had too few cases like it. On 25 measured binding enthalpies of neutral ligands (mostly CO on transition metals, and amines and ethers on group 13), ωB97M-V is off by a mean of 13 kJ/mol (12%), and misses the marks that were set beforehand.", "check_of_the_search": "Of 139 random reactions that were searched again, with 2.5 times the effort and other random starts, 0 of 263 species and 2 of 32 saddles came out over 4 kJ/mol lower. The largest fall in a barrier was 41 kJ/mol (13%). The reaction enthalpies moved by a mean of 0.1 kJ/mol (0.04%). That leaves out 1 whose repeat hadn't ended.", "doubts": ["Some of these results are doubtful; see the notes after them."], "products_less_reactants": {"enthalpy_at_298_K_kJ_per_mol": {"ωB97M-V": 391.4, "PBE0-D3(BJ)": 390.9, "r²SCAN-D4": 388.1, "ωB97M(2)": 429.6, "CCSD(T)": 404.9}, "agreement": "The 5 values agree on its sign. They span 42 kJ/mol, or 11% of ωB97M-V's.", "its_parts_kJ_per_mol": {"ωB97M-V electronic energy": 399.8, "spin–orbit shift": -4.6, "PBE0-D3(BJ) zero-point energy": -4.9, "heating to 298 K": 1.1}, "PBE0-D3(BJ)_entropy_at_298_K_J_per_mol_K": 194, "ωB97M-V_Gibbs_energy_at_1_bar_kJ_per_mol": {"298 K": 334, "500 K": 293, "700 K": 254}, "D3(BJ)_dispersion's_part_of_PBE0's_value_kJ_per_mol": 21.1}, "the_broken_bond_in_PBE0-D3(BJ)": {"ligand": "C6H6", "binds": "by 6 of its 6 possible donor atoms", "distances_Å": {"W–C": [2.264, 2.264, 2.264, 2.264, 2.264, 2.264]}, "sum_of_those_bonds'_orders": 2.13, "ligand's_intrinsic_charge_e": -0.19, "ligand's_Bader_charge_e": -0.55, "electronic_energy_to_part_the_unrelaxed_fragments_kJ_per_mol": 430, "their_relaxation_afterwards_kJ_per_mol": {"the rest": -21, "the ligand": -11}}, "ceilings_on_the_rate": {"method": "A rough ceiling, as no path was searched: the equilibrium constant, times the rate at which the two products would rejoin if every collision of hard spheres 5 Å across did so, and at most kT/h. A barrier to rejoining, a change of spin or the need to line up makes the real rate lower, perhaps by powers of ten. It's the forward rate alone, in the high-pressure limit, so a small molecule at a reactor's pressure can be far slower, and a surface far faster. The rates aren't checked against measurements, and an error of 10 kJ/mol changes one 8-fold at 300 °C. The methods share their entropies, whose error can be tenfold too, and isn't in the spread.", "200 °C": {"log10_of_the_rate_per_s": {"ωB97M-V": -23.3, "PBE0-D3(BJ)": -23.2, "r²SCAN-D4": -22.9, "ωB97M(2)": -27.5, "CCSD(T)": -24.8}, "spread_across_methods_in_powers_of_ten": 4.6, "in_ωB97M-V": {"set_by": "the products' parting", "ΔH_kJ_per_mol": 389, "log10_of_the_prefactor_of_exp(−ΔH/RT)_per_s": 19.7}}, "300 °C": {"log10_of_the_rate_per_s": {"ωB97M-V": -15.8, "PBE0-D3(BJ)": -15.7, "r²SCAN-D4": -15.5, "ωB97M(2)": -19.3, "CCSD(T)": -17.0}, "spread_across_methods_in_powers_of_ten": 3.8, "in_ωB97M-V": {"set_by": "the products' parting", "ΔH_kJ_per_mol": 388, "log10_of_the_prefactor_of_exp(−ΔH/RT)_per_s": 19.5}}, "400 °C": {"log10_of_the_rate_per_s": {"ωB97M-V": -10.5, "PBE0-D3(BJ)": -10.5, "r²SCAN-D4": -10.3, "ωB97M(2)": -13.5, "CCSD(T)": -11.6}, "spread_across_methods_in_powers_of_ten": 3.2, "in_ωB97M-V": {"set_by": "the products' parting", "ΔH_kJ_per_mol": 386, "log10_of_the_prefactor_of_exp(−ΔH/RT)_per_s": 19.4}}}, "species": [{"species": "W(C6H6)2", "name": "bis(benzene)tungsten", "formula": "C12H12W", "spin": "singlet", "spins_tried": ["singlet", "triplet", "quintet"], "starts_relaxed": {"by the learned potential": 46, "by DFT, until clearly higher": 4}, "in_PBE0-D3(BJ)": {"bonds_to_the_centre": [{"ligand": "C6H6", "count": 2, "binds": "by 6 of its 6 possible donor atoms", "distances_Å": {"W–C": [2.264, 2.264, 2.264, 2.264, 2.264, 2.264]}, "sum_of_those_bonds'_orders": 2.13, "ligand's_intrinsic_charge_e": -0.19}], "angles_degrees": {"C6H6–W–C6H6": [180]}, "centre's_charge_e": {"intrinsic": 0.37, "Bader": 1.1}, "dipole_moment_D": 0.0, "highest_filled_level_eV": -3.87, "orbital_gap_eV": 3.23, "zero_point_energy_kJ_per_mol": 533.3, "entropy_at_298_K_J_per_mol_K": 398, "strongest_harmonic_infrared_bands_[cm⁻¹,km/mol]": [[347, 113], [406, 60], [816, 54], [999, 24], [3201, 236]], "atoms_Å": "W 0.000 0.000 0.000; C -1.194 0.723 1.783; C -1.447 -0.659 1.612; C -0.371 -1.577 1.581; C 0.959 -1.114 1.722; C 1.212 0.268 1.893; C 0.136 1.186 1.924; H -2.016 1.428 1.788; H -2.463 -1.011 1.486; H -0.564 -2.632 1.432; H 1.783 -1.815 1.680; H 2.231 0.624 1.982; H 0.332 2.245 2.036; C -1.214 -0.262 -1.893; C -0.955 1.118 -1.721; C 0.376 1.576 -1.581; C 1.449 0.654 -1.612; C 1.190 -0.727 -1.784; C -0.141 -1.185 -1.924; H -2.234 -0.615 -1.982; H -1.777 1.822 -1.679; H 0.573 2.631 -1.431; H 2.467 1.002 -1.486; H 2.010 -1.435 -1.789; H -0.341 -2.243 -2.037"}}, {"species": "W(C6H6)", "name": "(benzene)tungsten", "formula": "C6H6W", "spin": "triplet", "⟨S²⟩_in_ωB97M-V": 2.015, "spins_tried": ["singlet", "triplet", "quintet", "septet"], "electronic_energies_of_other_low_spins_over_this_one_kJ_per_mol": {"broken-symmetry singlet (a mixture of spins, with ⟨S²⟩ = 0.56 in ωB97M-V)": {"ωB97M-V": 6.8, "PBE0-D3(BJ)": 12.0, "r²SCAN-D4": 7.5, "ωB97M(2)": 15.3}}, "starts_relaxed": {"by the learned potential": 172, "by DFT, until clearly higher": 4}, "in_PBE0-D3(BJ)": {"bonds_to_the_centre": [{"ligand": "C6H6", "count": 1, "binds": "by 6 of its 6 possible donor atoms", "distances_Å": {"W–C": [2.179, 2.179, 2.179, 2.179, 2.179, 2.179]}, "sum_of_those_bonds'_orders": 3.5, "ligand's_intrinsic_charge_e": -0.35}], "centre's_charge_e": {"intrinsic": 0.35, "Bader": 0.71}, "centre's_intrinsic_spin_population": 2.1, "dipole_moment_D": 1.1, "highest_filled_level_eV": -4.37, "orbital_gap_eV": 2.34, "zero_point_energy_kJ_per_mol": 263.3, "entropy_at_298_K_J_per_mol_K": 324, "strongest_harmonic_infrared_bands_[cm⁻¹,km/mol]": [[339, 78], [797, 7], [828, 111], [990, 6], [1005, 23]], "atoms_Å": "W 0.000 0.000 0.000; C -1.502 1.515 0.441; C -1.733 0.997 -0.866; C -1.857 -0.409 -1.064; C -1.750 -1.297 0.046; C -1.520 -0.779 1.354; C -1.396 0.628 1.551; H -1.308 2.570 0.575; H -1.713 1.661 -1.719; H -1.930 -0.807 -2.066; H -1.742 -2.366 -0.118; H -1.339 -1.456 2.177; H -1.122 1.012 2.523"}}, {"species": "C6H6", "name": "benzene", "formula": "C6H6", "smiles": "c1ccccc1", "spin": "singlet"}], "notes_on_the_results": {"doubts": ["The reaction energy by ωB97M(2) lies 38 kJ/mol outside the range of ωB97M-V, PBE0-D3(BJ) and r²SCAN-D4. Either side may be wrong, as where one determinant describes a species badly.", "In ωB97M-V the broken-symmetry singlet (a mixture of spins, with ⟨S²⟩ = 0.56 in ωB97M-V) of W(C6H6) is only 7 kJ/mol higher, which is too little to be sure of its spin."]}, "run_times": ["search over shapes, conformers and spins, with the learned potential OrbMol-v2, 3 runs (12 to 25 atoms): 19 to 219 s each on 4 vCPUs (AMD EPYC).", "PBE0-D3(BJ) relaxations and vibrations, in the DFT code (25 atoms): 1,548 s on 16 vCPUs (Intel Xeon).", "single points in four functionals, with PBE0's charges and bond orders, in the DFT code, 2 runs (25 atoms): 735 to 968 s each on 16 vCPUs (AMD EPYC).", "PBE0-D3(BJ) relaxation along soft imaginary modes, and vibrations, in the DFT code (25 atoms): 597 s on 16 vCPUs (AMD EPYC).", "PBE0-D3(BJ) relaxations and vibrations, in the DFT code (13 atoms): 915 s on 8 vCPUs (AMD EPYC).", "single points in four functionals, with PBE0's charges and bond orders, in the DFT code, 2 runs (13 atoms): 430 to 601 s each on 8 vCPUs (AMD EPYC).", "PBE0-D3(BJ) relaxations and vibrations, in the DFT code (12 atoms): 37 s on 4 vCPUs (AMD EPYC).", "single points in four functionals, with PBE0's charges and bond orders, in the DFT code (12 atoms): 59 s on 4 vCPUs (AMD EPYC).", "PBE0 single points without and with spin–orbit coupling, in the DFT code (25 atoms): 53 s on 8 vCPUs (AMD EPYC).", "CCSD(T) in a triple-zeta basis, and MP2 in a quadruple-zeta one, in the DFT code (25 atoms): 62 s on one H100.", "PBE0 single points without and with spin–orbit coupling, in the DFT code, 2 runs (12 to 13 atoms): 6 to 230 s each on 4 vCPUs (AMD EPYC).", "CCSD(T) in a triple-zeta basis, and MP2 in a quadruple-zeta one, in the DFT code, 2 runs (12 to 13 atoms): 21 to 1,887 s each on 16 vCPUs (AMD EPYC).", "PBE0-D3(BJ) single points of the two unrelaxed fragments, in the DFT code (13 atoms): 29 s on 8 vCPUs (Intel Xeon)."]}